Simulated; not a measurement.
{"reaction": "Mo(C4H6)(CO)4 → Mo(C4H6)(CO)3 + CO", "what": "Loss of CO from (butadiene)tetracarbonylmolybdenum as a neutral molecule, in the gas", "ligands": {"C4H6": "butadiene", "CO": "carbonyl"}, "about": "Each species is calculated as one uncharged molecule in vacuum, in its lowest form found, whatever its form in a real solid, liquid or vapour. Molecules are chosen to fill series, and some have never been made.", "series": ["Loss of CO from Mo(CO)4Z (Z neutral) as a neutral molecule, in the gas"], "method": {"program": "The DFT code, in Gaussian basis sets, with all electrons and scalar relativity (X2C).", "structures": "Shapes, conformers and spins were searched with the learned potential OrbMol-v2. The lowest few of each spin were then relaxed in PBE0-D3(BJ), which also gave the harmonic vibrations. That used x2c-TZVPPall on C and H, and the energies' basis on other atoms.", "energies": "Single points on those structures, each with a search for lower electronic states, in x2c-TZVPPall (quadruple zeta from K on) with added diffuse functions, and with no counterpoise correction. Open shells are unrestricted, and so is a singlet where that lowers it. Each species has the spin that is lowest in ωB97M-V, which is the main method. ωB97M(2) is a double hybrid. Its second-order term can fail badly for a partly filled d shell, above all in the first row.", "CCSD(T)": "On restricted Hartree–Fock orbitals, in x2c-TZVPPall, plus MP2's change on going to x2c-QZVPPall with added diffuse functions. Hf to Hg instead have cc-pwCVTZ-PP and cc-pwCVQZ-PP, with core potentials. The valence is correlated, with any shells just under it, and the rest is frozen. It isn't extrapolated to a complete basis.", "thermal_terms": "An ideal gas at 1 bar, of rigid rotors with PBE0-D3(BJ)'s unscaled harmonic vibrations. The entropy of modes under about 100 cm⁻¹ is damped by Grimme's formula. Only one conformer counts, so entropies and free energies of floppy molecules are rough. All the methods share these terms, and the spin–orbit shift.", "charges_and_bond_orders": "Intrinsic charges and spin populations come from the DFT code's own form of intrinsic atomic orbitals, and bond orders are Wiberg–Mayer indices in similar orbitals.", "spin_orbit_coupling": "Its shift is that of self-consistent two-component PBE0, in a triple-zeta basis with spin–orbit core potentials on heavy atoms. A light degenerate radical has its first-order lowering instead, and a free F, Cl or Br atom has its hydride's shift plus that lowering (an atom's from the DFT code's built-in PBE atom)."}, "check_against_measurements": "On 25 measured binding enthalpies of neutral ligands (mostly CO on transition metals, and amines and ethers on group 13), ωB97M-V is off by a mean of 13 kJ/mol (12%), and misses the marks that were set beforehand. Its changes between like molecules are 52% off, and 23 of the 27 clear ones have the right sign. The other methods' mean errors are PBE0-D3(BJ) 14% (a miss), r²SCAN-D4 17% (a miss), ωB97M(2) 27% (a miss), CCSD(T) 9.9% on 18. CCSD(T)'s leaves out 2 cases with a free Cu atom or opposed spins, withheld by a rule made after this check showed that such values can be far off.", "check_of_the_search": "Of 139 random reactions that were searched again, with 2.5 times the effort and other random starts, 0 of 263 species and 2 of 32 saddles came out over 4 kJ/mol lower. The largest fall in a barrier was 41 kJ/mol (13%). The reaction enthalpies moved by a mean of 0.1 kJ/mol (0.04%). That leaves out 1 whose repeat hadn't ended.", "products_less_reactants": {"enthalpy_at_298_K_kJ_per_mol": {"ωB97M-V": 125.1, "PBE0-D3(BJ)": 141.0, "r²SCAN-D4": 140.9, "ωB97M(2)": 135.4, "CCSD(T)": 127.4}, "agreement": "The 5 values agree on its sign. They span 16 kJ/mol, or 13% of ωB97M-V's.", "its_parts_kJ_per_mol": {"ωB97M-V electronic energy": 133.5, "spin–orbit shift": -0.1, "PBE0-D3(BJ) zero-point energy": -11.0, "heating to 298 K": 2.7}, "PBE0-D3(BJ)_entropy_at_298_K_J_per_mol_K": 156, "ωB97M-V_Gibbs_energy_at_1_bar_kJ_per_mol": {"298 K": 79, "500 K": 46, "700 K": 14}, "D3(BJ)_dispersion's_part_of_PBE0's_value_kJ_per_mol": 11.9}, "the_broken_bond_in_PBE0-D3(BJ)": {"ligand": "CO", "distances_Å": {"Mo–C": 2.048}, "bond_order": 0.75, "relaxed_force_constant_N_per_m": 206, "ligand's_intrinsic_charge_e": -0.04, "ligand's_Bader_charge_e": -0.22, "electronic_energy_to_part_the_unrelaxed_fragments_kJ_per_mol": 177, "their_relaxation_afterwards_kJ_per_mol": {"the rest": -27, "the ligand": -1}}, "ceilings_on_the_rate": {"method": "A rough ceiling, as no path was searched: the equilibrium constant, times the rate at which the two products would rejoin if every collision of hard spheres 5 Å across did so, and at most kT/h. A barrier to rejoining, a change of spin or the need to line up makes the real rate lower, perhaps by powers of ten. It's the forward rate alone, in the high-pressure limit, so a small molecule at a reactor's pressure can be far slower, and a surface far faster. The rates aren't checked against measurements, and an error of 10 kJ/mol changes one 8-fold at 300 °C. The methods share their entropies, whose error can be tenfold too, and isn't in the spread.", "200 °C": {"log10_of_the_rate_per_s": {"ωB97M-V": 4.3, "PBE0-D3(BJ)": 2.6, "r²SCAN-D4": 2.6, "ωB97M(2)": 3.2, "CCSD(T)": 4.1}, "spread_across_methods_in_powers_of_ten": 1.8, "in_ωB97M-V": {"set_by": "the products' parting", "ΔH_kJ_per_mol": 124, "log10_of_the_prefactor_of_exp(−ΔH/RT)_per_s": 18.0}}, "300 °C": {"log10_of_the_rate_per_s": {"ωB97M-V": 6.7, "PBE0-D3(BJ)": 5.3, "r²SCAN-D4": 5.3, "ωB97M(2)": 5.8, "CCSD(T)": 6.5}, "spread_across_methods_in_powers_of_ten": 1.5, "in_ωB97M-V": {"set_by": "the products' parting", "ΔH_kJ_per_mol": 123, "log10_of_the_prefactor_of_exp(−ΔH/RT)_per_s": 17.9}}, "400 °C": {"log10_of_the_rate_per_s": {"ωB97M-V": 8.4, "PBE0-D3(BJ)": 7.1, "r²SCAN-D4": 7.2, "ωB97M(2)": 7.6, "CCSD(T)": 8.2}, "spread_across_methods_in_powers_of_ten": 1.2, "in_ωB97M-V": {"set_by": "the products' parting", "ΔH_kJ_per_mol": 122, "log10_of_the_prefactor_of_exp(−ΔH/RT)_per_s": 17.9}}}, "species": [{"species": "Mo(C4H6)(CO)4", "name": "(butadiene)tetracarbonylmolybdenum", "formula": "C8H6MoO4", "spin": "singlet", "spins_tried": ["singlet", "triplet", "quintet"], "starts_relaxed": {"by the learned potential": 38, "by DFT, until clearly higher": 7}, "in_PBE0-D3(BJ)": {"bonds_to_the_centre": [{"ligand": "C4H6", "count": 1, "binds": "by 4 of its 4 possible donor atoms", "distances_Å": {"Mo–C": [2.304, 2.304, 2.425, 2.425]}, "sum_of_those_bonds'_orders": 1.22, "ligand's_intrinsic_charge_e": -0.14}, {"ligand": "CO", "count": 1, "distances_Å": {"Mo–C": 2.024}, "bond_order": 0.85, "relaxed_force_constant_N_per_m": 226, "ligand's_intrinsic_charge_e": -0.08}, {"ligand": "CO", "count": 1, "distances_Å": {"Mo–C": 2.048}, "bond_order": 0.75, "relaxed_force_constant_N_per_m": 206, "ligand's_intrinsic_charge_e": -0.04}, {"ligand": "CO", "count": 2, "distances_Å": {"Mo–C": 1.988}, "bond_order": 1.0, "relaxed_force_constant_N_per_m": 255, "ligand's_intrinsic_charge_e": -0.06}], "angles_degrees": {"C–Mo–C": [83, 86, 97, 163], "C–Mo–C4H6": [97, 100, 132]}, "centre's_charge_e": {"intrinsic": 0.39, "Bader": 1.3}, "dipole_moment_D": 3.67, "highest_filled_level_eV": -6.33, "orbital_gap_eV": 4.28, "zero_point_energy_kJ_per_mol": 320.4, "entropy_at_298_K_J_per_mol_K": 487, "strongest_harmonic_infrared_bands_[cm⁻¹,km/mol]": [[631, 87], [2049, 1341], [2060, 1284], [2083, 954], [2152, 575]], "atoms_Å": "Mo 0.000 0.000 0.000; C 0.427 2.375 -0.241; C -0.208 2.087 0.954; C 0.384 1.205 1.925; C 1.612 0.609 1.706; H 1.505 2.390 -0.314; H -0.105 2.928 -1.003; H -1.222 2.425 1.124; H -0.212 0.920 2.784; H 2.375 1.094 1.113; H 1.962 -0.151 2.391; C -1.826 -0.341 0.803; O -2.865 -0.617 1.187; C 1.694 -0.124 -1.145; O 2.606 -0.250 -1.814; C -0.994 -0.137 -1.716; O -1.570 -0.171 -2.704; C 0.225 -1.954 0.288; O 0.375 -3.069 0.492"}}, {"species": "Mo(C4H6)(CO)3", "name": "(butadiene)tricarbonylmolybdenum", "formula": "C7H6MoO3", "spin": "singlet", "spins_tried": ["singlet", "triplet", "quintet"], "starts_relaxed": {"by the learned potential": 38, "by DFT, until clearly higher": 6}, "in_PBE0-D3(BJ)": {"bonds_to_the_centre": [{"ligand": "C4H6", "count": 1, "binds": "by 4 of its 4 possible donor atoms", "distances_Å": {"Mo–C": [2.294, 2.294, 2.306, 2.309]}, "sum_of_those_bonds'_orders": 1.38, "ligand's_intrinsic_charge_e": -0.19}, {"ligand": "CO", "count": 2, "distances_Å": {"Mo–C": 1.998}, "bond_order": 0.99, "relaxed_force_constant_N_per_m": 235, "ligand's_intrinsic_charge_e": -0.06}, {"ligand": "CO", "count": 1, "distances_Å": {"Mo–C": 1.911}, "bond_order": 1.31, "relaxed_force_constant_N_per_m": 346, "ligand's_intrinsic_charge_e": -0.1}], "angles_degrees": {"C–Mo–C": [86, 90], "C–Mo–C4H6": [104, 134]}, "centre's_charge_e": {"intrinsic": 0.42, "Bader": 1.26}, "dipole_moment_D": 4.42, "highest_filled_level_eV": -6.29, "orbital_gap_eV": 3.44, "zero_point_energy_kJ_per_mol": 296.0, "entropy_at_298_K_J_per_mol_K": 445, "strongest_harmonic_infrared_bands_[cm⁻¹,km/mol]": [[636, 54], [1545, 60], [2002, 1061], [2053, 1157], [2109, 1132]], "atoms_Å": "Mo 0.000 0.000 0.000; C -0.435 0.216 2.257; C 0.728 -0.528 2.110; C 1.858 -0.103 1.341; C 1.920 1.100 0.651; H -0.422 1.306 2.219; H -1.279 -0.211 2.778; H 0.733 -1.558 2.445; H 2.625 -0.847 1.162; H 2.770 1.309 0.017; H 1.371 1.979 0.989; C 0.312 0.488 -1.912; O 0.506 0.743 -3.010; C 0.293 -1.804 -0.559; O 0.475 -2.893 -0.892; C -1.929 -0.345 -0.389; O -3.030 -0.569 -0.606"}}, {"species": "CO", "name": "carbon monoxide", "formula": "CO", "smiles": "[C-]#[O+]", "spin": "singlet"}], "run_times": ["search over shapes, conformers and spins, with the learned potential OrbMol-v2, 3 runs (2 to 19 atoms): 11 to 140 s each on 4 vCPUs (AMD EPYC, Intel Xeon).", "PBE0-D3(BJ) relaxations and vibrations, in the DFT code, 2 runs (17 to 19 atoms): 1,209 to 1,404 s each on 8 vCPUs (AMD EPYC).", "single points in four functionals, with PBE0's charges and bond orders, in the DFT code, 2 runs (17 to 19 atoms): 237 to 349 s each on 8 vCPUs (AMD EPYC).", "PBE0-D3(BJ) relaxations and vibrations, in the DFT code (2 atoms): 6 s on 4 vCPUs (AMD EPYC).", "single points in four functionals, with PBE0's charges and bond orders, in the DFT code (2 atoms): 9 s on 4 vCPUs (AMD EPYC).", "PBE0 single points without and with spin–orbit coupling, in the DFT code, 2 runs (17 to 19 atoms): 18 to 28 s each on 8 vCPUs (AMD EPYC, Intel Xeon).", "CCSD(T) in a triple-zeta basis, and MP2 in a quadruple-zeta one, in the DFT code (19 atoms): 32 s on one H200.", "CCSD(T) in a triple-zeta basis, and MP2 in a quadruple-zeta one, in the DFT code (17 atoms): 410 s on 32 vCPUs (AMD EPYC).", "PBE0 single points without and with spin–orbit coupling, in the DFT code (2 atoms): 3 s on 4 vCPUs (AMD EPYC).", "CCSD(T) in a triple-zeta basis, and MP2 in a quadruple-zeta one, in the DFT code (2 atoms): 3 s on 4 vCPUs (AMD EPYC).", "PBE0-D3(BJ) single points of the two unrelaxed fragments, in the DFT code (17 atoms): 24 s on 8 vCPUs (AMD EPYC)."]}